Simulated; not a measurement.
{"formula": "Cm2B4O9", "space_group": "P-1", "property": "relaxed structure and formation energy", "method": {"name": "r²SCAN", "program": "dft", "known_error": "On compounds of Pa to Cm in our tests, with or without rVV10, it missed over 50 measured formation enthalpies by 0.07 to 0.08 eV per atom and 147 volumes by 2.2% on average."}, "notes": ["DFT took every step of the relaxation. No distortion of lower symmetry was looked for, except any that an order of spins or orbitals brings, so the crystal may be unstable against one.", "The values with spin–orbit coupling rest on a further run, with no atom moved and the spins started along c. All the others leave it out. With Pa to Cm we haven't tested the coupling's effect on the formation energy against measurement, and it can differ much between functionals and between programs.", "The hull is built from a list of measured and predicted phases of these elements, in the same method. Most of those were relaxed by a learned potential and then loosely by DFT, which in a few left the potential's cell as it was.", "In our tests the cohesive energies of Th to Cm missed by up to 1 eV per atom.", "The density takes Cm's mass number as 247.", "A label such as Cm1 counts that element's sites, in the structure's order.", "Our list of phases has no other structure of this formula, so none was compared.", "Nearly all the compounds of Cm from which the hull is built are copies of like elements' compounds, so a missing competing phase is likelier than usual.", "Curium has no stable isotope, so this crystal is radioactive.", "The gap in r²SCAN is typically 20 to 30% too narrow, by our tests.", "With spin–orbit coupling a gap in r²SCAN is usually too narrow, so it needn't be nearer the real one than the gap without.", "r²SCAN can choose the wrong magnetic order, or give one to a crystal that really has none."], "structure": {"cell": {"a": 6.265, "b": 6.579, "c": 7.597, "alpha": 101.99, "beta": 96.92, "gamma": 102.57}, "sites": [["Cm", "2i", 0.046, 0.0921, 0.2835], ["Cm", "2i", 0.386, 0.6777, 0.3573], ["B", "2i", 0.1273, 0.3573, 0.6549], ["B", "2i", 0.162, 0.6749, 0.9249], ["B", "2i", 0.2273, 0.3348, 0.9808], ["B", "2i", 0.4946, 0.1518, 0.1856], ["O", "2i", 0.0057, 0.7801, 0.0158], ["O", "2i", 0.0442, 0.5346, 0.7494], ["O", "2i", 0.0733, 0.8133, 0.4389], ["O", "2i", 0.2597, 0.2657, 0.7928], ["O", "2i", 0.2714, 0.5658, 0.0367], ["O", "2i", 0.277, 0.4061, 0.5277], ["O", "2i", 0.315, 0.8585, 0.8824], ["O", "2i", 0.3587, 0.2802, 0.1362], ["O", "2i", 0.4361, 0.0519, 0.3198]], "relaxed_in": "r²SCAN", "before_relaxation": {"source": "a guess, made by putting other elements into another crystal's structure, with its cell estimated from like compounds, by learned potentials and a fit to DFT's volumes", "space_group": "P-1", "cell": {"a": 6.244, "b": 6.538, "c": 7.599, "alpha": 102.3, "beta": 97.07, "gamma": 102.58}, "sites": [["Cm", "2i", 0.0473, 0.0919, 0.2841], ["Cm", "2i", 0.3855, 0.6773, 0.357], ["B", "2i", 0.126, 0.3555, 0.6537], ["B", "2i", 0.1607, 0.6758, 0.924], ["B", "2i", 0.2272, 0.3343, 0.9813], ["B", "2i", 0.4947, 0.1524, 0.1888], ["O", "2i", 0.0058, 0.7848, 0.0151], ["O", "2i", 0.0395, 0.533, 0.7488], ["O", "2i", 0.0756, 0.8157, 0.4413], ["O", "2i", 0.2592, 0.2633, 0.7923], ["O", "2i", 0.2704, 0.5672, 0.0377], ["O", "2i", 0.2786, 0.4052, 0.5275], ["O", "2i", 0.3132, 0.8581, 0.8776], ["O", "2i", 0.3585, 0.2821, 0.1394], ["O", "2i", 0.4338, 0.0506, 0.322]]}}, "values": {"formation_energy_eV_per_atom": -3.004, "energy_above_hull_meV_per_atom": 2, "cohesive_energy_eV_per_atom": 6.86, "band_gap_eV": 4.25, "gap_is_direct": true, "least_direct_gap_eV": 4.25, "density_g_per_cm3": 7.69, "volume_Å3_per_atom": 9.81, "magnetic_order": "antiferromagnetic", "kind_of_order_is_decided_in_this_method": true, "net_moment_μB_per_formula_unit": 0.0, "formation_energy_with_spin_orbit_eV_per_atom": -2.991, "band_gap_with_spin_orbit_eV": 3.57, "dimensions_of_bonding": 3, "is_polar": false, "nearest_neighbours_Å": {"B–O": 1.36, "Cm–O": 2.33}, "neighbours": {"Cm1": "10 O at 2.33 to 2.69 Å", "Cm2": "9 O at 2.36 to 2.76 Å", "B1 and B3": "4 O at 1.44 to 1.56 Å", "B2": "4 O at 1.43 to 1.49 Å", "B4": "3 O (1 at 1.36, 1 at 1.37 and 1 at 1.39 Å)", "O1, O2 and O4": "2 B at 1.46 to 1.56 Å (114 to 123° apart) and 2 Cm at 2.52 to 2.69 Å", "O3, O6 and O9": "1 B at 1.37 to 1.48 Å and 3 Cm at 2.33 to 2.66 Å", "O5 and O7": "2 B at 1.36 to 1.49 Å (119 to 125° apart) and 1 Cm at 2.36 to 2.57 Å", "O8": "2 B at 1.39 and 1.51 Å (146° apart) and 2 Cm at 2.58 and 2.76 Å"}, "shortest_distances_of_other_pairs_Å": {"Cm–B": 2.82, "Cm–Cm": 3.8}, "lowest_mixture_of_other_formulas": [{"formula": "CmB3O6", "space_group": "Pnma", "share_of_atoms": 0.667, "formation_energy_eV_per_atom": -2.915, "structure_is_by_analogy": true}, {"formula": "CmBO3", "space_group": "C2/c", "share_of_atoms": 0.333, "formation_energy_eV_per_atom": -3.188, "structure_is_by_analogy": true}], "energy_above_that_mixture_meV_per_atom": 2}, "notes_on_the_results": {"notes": ["Through its 10 O, Cm1 shares faces with 1 Cm and 1 B, edges with 4 Cm and 5 B, and corners with 2 Cm and 3 B. Through its 9 O, Cm2 shares a face with 1 Cm, edges with 4 Cm and 3 B, and corners with 2 Cm and 7 B. Through its 3 to 4 O, each B shares a face with 0 to 1 Cm, edges with 0 to 4 Cm, and corners with 1 to 4 Cm and 2 to 4 B (B–O–B 114 to 146°).", "The formation energy is relative to antiferromagnetic distorted double hcp Cm, α-rhombohedral B and O₂ molecules.", "The relaxed crystal is itself among the listed phases, one built by analogy with a form of Sm₂B₄O₉.", "The band gap is direct, at Γ. The conduction bands are as low at the zone-boundary point k = (0.5, −0.5, 0.5), to within 0.01 eV. Here k is in the reciprocal axes of the conventional cell."]}, "run_times": {"relaxation_and_ground_state": ["r²SCAN single point, 43 runs (spin-polarised): from 23 s (30 atoms, 36 k-points, light settings) to 4.0 min (30 atoms, 144 k-points) on 16 vCPUs (Intel Xeon), summing to 38 min.", "r²SCAN relaxation (30 atoms, 36 k-points, spin-polarised, 10 steps): 3.0 min on 16 vCPUs (Intel Xeon).", "r²SCAN single point with band energies, 3 runs (30 atoms, spin-polarised): from 48 s (30 k-points, bands at 14 k-points) to 5.8 min (144 k-points, bands at 22 k-points) on 16 vCPUs (Intel Xeon), summing to 11 min.", "r²SCAN+SOC single point with band energies, 2 runs (30 atoms, 30 k-points): 6.6 min (bands at 14 k-points) and 49 min (with a search for the band edges over many further k-points) on 16 vCPUs (Intel Xeon).", "Together these used 29 vCPU-hours."]}}